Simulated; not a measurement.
{"formula": "NaScCr2O8·2H2O", "space_group": "C2/c", "property": "Bader charges", "method": {"name": "r²SCAN, with Bader's analysis of the density", "program": "our DFT code", "known_error": "In our tests on over 100 crystals, our DFT code's and VASP's mean charges of an element differed by 0.01 e in the median, and by about 0.3 e at most, in perchlorates, where our DFT code's match a calculation with all the electrons."}, "notes": ["Sites are numbered by element in the order of the structure's list, and are given only where an element's atoms differ by 0.05 e or more.", "A Bader charge is not an oxidation state: in a salt it's usually smaller, and in an alloy it also counts how the atoms share the space.", "Our own script averages the atoms' charges, and gives any maximum of the density on a bond between two like atoms of a non-metal or metalloid to those atoms.", "The remaining notes are on the crystal's structure and ground state.", "In a chromate or an alkali metal's vanadate, the gap in r²SCAN can be too wide, as four were by 15 to 23% in our tests."], "structure": {"cell": {"a": 14.386, "b": 5.525, "c": 10.844, "beta": 111.59}, "sites": [["Na", "4e", 0, 0.6955, 0.25], ["Sc", "4c", 0.25, 0.25, 0], ["Cr", "8f", 0.0898, 0.2339, 0.4537], ["O", "8f", 0.0258, 0.2855, 0.1315], ["O", "8f", 0.1081, 0.2319, 0.6095], ["O", "8f", 0.1234, 0.0354, 0.9111], ["O", "8f", 0.1571, 0.4554, 0.4219], ["O", "8f", 0.22, 0.2677, 0.1765], ["H", "8f", 0.1525, 0.2743, 0.1786], ["H", "8f", 0.2283, 0.2236, 0.7344]], "relaxed_in": "r²SCAN", "starting_structure": "a calculated one from the Open Quantum Materials Database"}, "values": {"mean_charges_e": {"Na": 0.92, "Sc": 2.19, "Cr": 2.21, "O": -1.02, "H": 0.66}, "charges_of_unlike_sites_e": {"O1": -0.85, "O2": -0.86, "O3": -1.05, "O4": -1.04, "O5": -1.28}, "mean_basin_volumes_Å3": {"Na": 9.1, "Sc": 8.4, "Cr": 7.1, "O": 16.2, "H": 1.6}}, "ground_state": {"method": "r²SCAN", "program": "our DFT code", "energy_above_hull_meV_per_atom": 0, "magnetic_order": "none"}, "run_times": {"this_property": ["Our DFT code, r²SCAN single point with Bader charges (36 atoms, 98 k-points): 22 s on 16 vCPUs (Intel Xeon)."]}}